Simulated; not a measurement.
{"formula": "RbAuSe", "space_group": "Pmma", "property": "band gap", "method": {"name": "HSE06, without phonons or spin–orbit coupling, but for the values that name the coupling", "program": "dft", "known_error": "In our tests on 150 semiconductors to which it gave 1 to 4 eV, HSE06 missed the measured gap by 0.3 eV on average, and was up to about 1 eV too narrow in ionic ones."}, "notes": ["The change that spin–orbit coupling makes to the gap is from HSE06 made self-consistent with it.", "In our tests on 16 gaps under 4 eV, HSE06 with the coupling was 0.2 eV narrower than measured on average, and it can be 1 eV narrower in an ionic crystal.", "Coordinates of k are in the reciprocal axes of the conventional cell."], "values": {"band_gap_eV": 1.87, "gap_type": "indirect", "valence_top_at": "zone-boundary point k = (0, 0.5, 0.5)", "conduction_bottom_at": "Γ", "least_direct_gap_eV": 2.05, "least_direct_gap_at": "Γ", "band_gap_with_spin_orbit_eV": 1.7, "least_direct_gap_with_spin_orbit_eV": 1.91}, "structure": {"cell": {"a": 5.745, "b": 4.733, "c": 6.86}, "sites": [["Rb", "2e", 0.25, 0, 0.3145], ["Au", "2b", 0, 0.5, 0], ["Se", "2f", 0.25, 0.5, 0.7087]], "relaxed_in": "r²SCAN+rVV10", "starting_structure": "a calculated one from the Alexandria database"}, "ground_state": {"method": "r²SCAN+rVV10", "program": "dft", "energy_above_hull_meV_per_atom": 5, "band_gap_eV": 1.43, "band_gap_with_spin_orbit_eV": 1.27, "magnetic_order": "none"}, "notes_on_the_results": {"notes": ["The remaining notes are on the crystal's structure and ground state.", "The crystal lies 5 meV per atom above another structure of this formula, a measured one (COD 8103428) in space group Cmcm."]}, "run_times": {"this_property": ["HSE06 single point with band energies (6 atoms, 72 k-points, bands at 3 k-points): 25 s on 16 vCPUs (Intel Xeon).", "HSE06 single point (6 atoms, 24 k-points): 8 s on 16 vCPUs (Intel Xeon).", "HSE06+SOC single point (6 atoms, 24 k-points): 53 s on 16 vCPUs (Intel Xeon).", "Together these used 23 vCPU-minutes."]}}